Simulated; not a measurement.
{"material": "amorphous Si₉₀Li₁₀ oxide", "family": "silicate glasses and oxynitrides", "design": {"base": "Si", "second": "Li", "second_percent": 10, "third": null, "third_percent": 0, "fourth": null, "fourth_percent": 0, "nitrogen": 0}, "nominal_atomic_percent": {"Li": 3.51, "O": 64.91, "Si": 31.58}, "method": "One cell of this glass, which learned potentials quenched from the melt and DFT then relaxed. One cell's values scatter about the glass's. Springs kept the hot anions from pairing. So fast a quench leaves more disorder than a real glass has, and the composition may really crystallise or unmix. VASP then calculated the cells in r²SCAN+rVV10 at one k-point, without spin. A cell counts as relaxed if no force is over 0.15 eV/Å. A learned potential proposes how the ions follow a strain or a field, and directions in which it slides are pinned. That can leave one cell's modulus a fifth too high. The moduli are Voigt's averages, an upper bound. Neighbours are counted within 1.32 times the cation's usual distance to its three nearest anions, and their means are over the cations. The mean bond length averages each kind of bond's median. The formation energy is from the elements' crystals and molecules, whose runs had their own cutoff and k-meshes, with no correction. The electrons' responses are plain r²SCAN's. The spectrum is of independent electrons on a finer mesh, with the empty bands raised by HSE06's shift. Tauc's line is fitted where α is 30,000 to 200,000 per cm, and no gap is given where it ends well below the cells' lowest transitions. The index is at 633 nm, from ε∞ in a finite field, with that spectrum's dispersion.", "check_against_measurements": {"summary": "Against measurements on dense films and bulk glasses of oxides and oxynitrides, this method's mean error, and its root-mean-square error in a change, were: density 1% low and 5% (45 cases); Young's modulus 18% low and 21% (29 cases); index 1% high and 3% (34 cases); dielectric constant κ 3% low and 37% (76 cases); Tauc gap 13% low and 23% (31 cases, and 1 with no value). Over amorphous materials of all sorts, they were 1% high and 2% for 50 bond lengths, and 1% high and 13% for 53 coordination numbers. No formation energy or thermal conductivity was compared.", "properties": {"density": {"bar": "met", "least_change_taken_as_resolved": "12%"}, "Young's modulus": {"bar": "missed, with an error in a change of 21% (23% among films), against a bar of 11% and 64% for predicting no change", "least_change_taken_as_resolved": "26%"}, "refractive index": {"bar": "missed, with an error in a change of 4.1% among films, against a bar of 3.5% and 19% for predicting no change", "least_change_taken_as_resolved": "7%"}, "dielectric constant κ": {"bar": "missed, with an error in a change of 37% (45% among films), against a bar of 15% and 90% for predicting no change", "least_change_taken_as_resolved": "57%"}, "Tauc gap": {"bar": "missed, with an error in a change of 23%, against a bar of 9% and 39% for predicting no change", "least_change_taken_as_resolved": "26%"}, "mean bond length": {"bar": "missed, with an error in a change of 2.7% among films, against a bar of 2% and 22% for predicting no change", "least_change_taken_as_resolved": "4%"}, "mean coordination number": {"bar": "missed, with an error in a change of 13% (15% among films), against a bar of 10% and 69% for predicting no change", "least_change_taken_as_resolved": "17%"}}}, "atoms_in_the_cell": {"Li": 4, "O": 66, "Si": 32}, "density_g_per_cm3": 2.194, "youngs_modulus_gpa": 55.116, "mean_coordination": 3.861, "mean_bond_length_angstrom": 1.644, "formation_energy_ev_per_atom": -2.928, "static_dielectric_constant": 4.152, "refractive_index": 1.467, "tauc_gap_ev": 7.571, "bulk_modulus_gpa": 33.858, "shear_modulus_gpa": 22.429, "electronic_dielectric_constant": 2.13, "hse06_gap_between_levels_at_gamma_ev": 5.775, "failures": [], "structure_from_the_learned_potential": {"cubic_cell_side_angstrom": 11.471, "positions_angstrom": {"Li": [[9.309, 0.402, 9.35], [9.194, 3.931, 9.738], [6.602, 2.743, 5.126], [7.097, 1.494, 9.77]], "O": [[5.058, 2.609, 5.938], [3.928, 4.622, 4.673], [5.691, 2.487, 11.004], [1.312, 8.694, 9.97], [5.306, 10.661, 2.134], [5.042, 10.255, 4.454], [9.881, 0.171, 4.788], [2.722, 10.011, 3.045], [0.158, 10.878, 8.993], [0.324, 4.103, 7.509], [0.483, 4.414, 2.568], [8.308, 6.599, 1.056], [0.749, 8.556, 2.055], [11.186, 2.439, 5.657], [1.694, 6.318, 6.98], [7.101, 8.942, 7.872], [5.33, 2.693, 2.159], [7.755, 2.299, 1.148], [0.595, 11.15, 1.802], [3.633, 1.358, 0.691], [9.896, 9.766, 2.249], [11.061, 6.312, 8.53], [7.461, 11.242, 3.707], [10.191, 8.641, 9.224], [10.317, 2.395, 3.261], [4.042, 5.106, 10.972], [8.959, 2.044, 10.256], [3.488, 7.642, 11.27], [7.594, 11.002, 6.297], [7.596, 11.414, 8.877], [10.033, 7.254, 2.991], [1.852, 5.144, 9.358], [6.919, 7.792, 5.533], [6.355, 6.299, 7.518], [4.429, 0.692, 9.667], [2.462, 9.923, 0.453], [5.051, 6.804, 3.707], [8.076, 5.148, 10.274], [0.486, 10.827, 6.409], [3.799, 9.635, 9.637], [11.32, 9.146, 4.397], [10.792, 10.039, 11.266], [4.343, 6.754, 9.045], [10.283, 3.151, 0.804], [6.843, 8.688, 3.141], [5.279, 10.751, 7.68], [8.81, 7.081, 7.412], [8.394, 1.929, 5.132], [4.173, 4.726, 7.297], [1.947, 8.796, 6.076], [6.57, 4.648, 0.958], [2.654, 3.026, 2.448], [2.98, 5.581, 2.381], [1.723, 4.362, 0.347], [9.388, 4.748, 2.679], [2.364, 3.099, 6.16], [4.095, 7.282, 6.562], [0.867, 1.581, 7.781], [10.96, 8.367, 6.798], [9.659, 0.595, 0.933], [3.72, 0.926, 3.349], [6.073, 6.808, 11.11], [3.122, 2.895, 10.079], [2.524, 6.849, 4.52], [7.618, 6.244, 3.595], [2.652, 11.173, 7.926]], "Si": [[3.852, 2.012, 2.172], [10.84, 8.633, 2.947], [1.973, 4.39, 1.941], [10.529, 3.695, 2.315], [11.381, 9.517, 9.876], [4.746, 6.203, 7.6], [0.889, 2.81, 6.728], [4.08, 10.836, 3.257], [0.422, 9.296, 5.883], [9.164, 2.033, 0.369], [3.926, 3.675, 6.025], [7.322, 5.784, 0.01], [4.187, 1.86, 10.723], [6.543, 7.353, 4.027], [4.051, 10.924, 8.691], [1.083, 11.463, 7.773], [2.669, 4.39, 10.515], [8.835, 6.251, 2.533], [10.054, 1.81, 4.723], [6.3, 10.175, 3.356], [2.776, 8.954, 10.675], [6.906, 10.557, 7.743], [10.22, 7.584, 7.991], [2.566, 7.318, 6.056], [1.653, 9.9, 1.842], [3.669, 5.95, 3.81], [7.292, 7.547, 7.09], [0.905, 5.485, 8.102], [8.253, 0.235, 5.036], [4.561, 6.603, 10.63], [10.578, 10.803, 1.206], [6.353, 3.073, 0.948]]}}, "structure_relaxed_by_dft": {"cubic_cell_side_angstrom": 11.449, "positions_angstrom": {"Li": [[9.303, 0.393, 9.334], [9.155, 3.911, 9.695], [6.619, 2.78, 5.108], [7.069, 1.486, 9.757]], "O": [[5.065, 2.596, 5.92], [3.933, 4.611, 4.65], [5.673, 2.485, 10.999], [1.304, 8.673, 9.946], [5.276, 10.649, 2.121], [5.043, 10.219, 4.446], [9.868, 0.149, 4.765], [2.712, 9.967, 3.052], [0.149, 10.862, 8.974], [0.331, 4.116, 7.467], [0.477, 4.422, 2.572], [8.31, 6.575, 1.054], [0.736, 8.526, 2.043], [11.172, 2.424, 5.641], [1.702, 6.338, 6.983], [7.079, 8.92, 7.855], [5.316, 2.682, 2.176], [7.742, 2.3, 1.158], [0.592, 11.128, 1.824], [3.618, 1.346, 0.708], [9.864, 9.742, 2.251], [11.043, 6.313, 8.523], [7.444, 11.228, 3.68], [10.152, 8.632, 9.218], [10.32, 2.367, 3.239], [4.043, 5.079, 10.946], [8.936, 2.04, 10.233], [3.466, 7.61, 11.251], [7.581, 10.962, 6.267], [7.586, 11.396, 8.848], [10.007, 7.227, 3.007], [1.853, 5.132, 9.337], [6.916, 7.797, 5.506], [6.354, 6.275, 7.475], [4.432, 0.672, 9.668], [2.455, 9.905, 0.456], [5.032, 6.811, 3.696], [8.029, 5.127, 10.25], [0.491, 10.836, 6.386], [3.793, 9.603, 9.617], [11.3, 9.129, 4.39], [10.784, 10.029, 11.256], [4.352, 6.737, 9.028], [10.27, 3.155, 0.794], [6.837, 8.672, 3.106], [5.265, 10.73, 7.655], [8.805, 7.075, 7.373], [8.391, 1.925, 5.116], [4.155, 4.723, 7.265], [1.959, 8.806, 6.06], [6.549, 4.648, 0.982], [2.642, 3.025, 2.457], [2.978, 5.579, 2.363], [1.718, 4.346, 0.346], [9.359, 4.716, 2.696], [2.367, 3.086, 6.129], [4.103, 7.282, 6.544], [0.861, 1.6, 7.783], [10.956, 8.379, 6.803], [9.64, 0.602, 0.939], [3.69, 0.914, 3.364], [6.057, 6.806, 11.116], [3.111, 2.87, 10.059], [2.51, 6.827, 4.516], [7.587, 6.22, 3.586], [2.644, 11.165, 7.923]], "Si": [[3.834, 2.003, 2.19], [10.812, 8.607, 2.946], [1.965, 4.387, 1.939], [10.513, 3.683, 2.312], [11.353, 9.502, 9.863], [4.743, 6.191, 7.576], [0.895, 2.811, 6.708], [4.062, 10.804, 3.266], [0.43, 9.301, 5.87], [9.146, 2.036, 0.368], [3.927, 3.661, 6.0], [7.301, 5.774, 0.019], [4.176, 1.841, 10.718], [6.527, 7.348, 4.006], [4.045, 10.896, 8.677], [1.077, 0.01, 7.763], [2.664, 4.369, 10.491], [8.817, 6.222, 2.538], [10.049, 1.79, 4.702], [6.288, 10.157, 3.328], [2.766, 8.93, 10.657], [6.891, 10.534, 7.718], [10.202, 7.583, 7.978], [2.57, 7.324, 6.044], [1.645, 9.871, 1.845], [3.66, 5.942, 3.796], [7.283, 7.534, 7.062], [0.908, 5.489, 8.085], [8.237, 0.23, 5.013], [4.553, 6.582, 10.616], [10.554, 10.787, 1.218], [6.337, 3.071, 0.964]]}}, "run_times": ["melt and quench on the learned potential PET-MAD-S 1.6 (102 atoms): 3,561 s on 4 vCPUs (Intel Xeon).", "r²SCAN+rVV10 relaxation in VASP, 6 runs (99 to 102 atoms): 225 to 1,760 s each on 16 vCPUs (AMD EPYC, Intel Xeon).", "r²SCAN response to a field in VASP, 4 runs (99 to 102 atoms): 804 to 1,632 s each on 16 vCPUs (AMD EPYC, Intel Xeon).", "r²SCAN response to a field in VASP (again, by damped steps, as the Born charges had missed their sum rule), 4 runs (99 to 102 atoms): 1,234 to 1,941 s each on 16 vCPUs (AMD EPYC, Intel Xeon).", "r²SCAN+rVV10 force constants in VASP, 4 runs (99 to 102 atoms): 390 to 970 s each on 16 vCPUs (AMD EPYC, Intel Xeon).", "r²SCAN+rVV10 elastic constants in VASP, 6 runs (99 to 102 atoms): 758 to 1,835 s each on 16 vCPUs (AMD EPYC, Intel Xeon).", "HSE06 levels in VASP, 4 runs (99 to 102 atoms): 113 to 241 s each on 16 vCPUs (AMD EPYC, Intel Xeon).", "r²SCAN optical spectrum in VASP, 4 runs (99 to 102 atoms): 320 to 654 s each on 16 vCPUs (AMD EPYC, Intel Xeon).", "melt and quench on the learned potential PET-MAD-S 1.6 (with VASP's single points, to correct its pressure), 5 runs (99 to 102 atoms): 6,381 to 7,759 s each on 4 vCPUs (AMD EPYC)."]}